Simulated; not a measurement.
{"formula": "Mg3As2", "space_group": "Ia-3", "property": "point defect", "of": {"defect": "Mg vacancy"}, "method": {"name": "r²SCAN supercell at one k-point, searched from several starting structures in PBEsol, corrected for its size, and set against HSE06's band edges", "program": "VASP 6.6.1, with our DFT code for the band edges and the permittivity, and pydefect 0.10.1 for the correction", "known_error": "This sort of defect wasn't checked systematically, but donors' levels deeper than 0.1 eV were 0.4 eV from measured ones on average, and anion vacancies' 0.6 eV, and localised holes were up to 0.8 eV too deep; formation energies were 0.5 eV off for Schottky and Frenkel pairs, nearly all in halides, and a like calculation of neutral oxygen vacancies was 0.8 eV off."}, "notes": ["Aligned by the mean electrostatic potential, HSE06's valence-band top lies 0.24 eV below r²SCAN's, and its conduction-band bottom 0.03 eV below r²SCAN's, whose gap is 1.85 eV with the supercell's settings. Unless it is said below, a deep level stays put while those edges move, so its depth changes by that edge's shift.", "At a charge of 0 or above, the vacancy's holes can bond the anions around it in many ways. So further starting structures brought those anions together, or moved one towards the empty site. The most promising new structures, if any, were also relaxed in r²SCAN, and count where it finds them clearly lower. A still lower one isn't ruled out.", "The remaining notes are on the crystal's structure and ground state.", "The gap in r²SCAN is typically 20 to 30% too narrow, by our tests."], "caution": "Some of these results are doubtful; see the notes after them.", "values": {"host_band_gap_eV": 2.05, "stable_charges": null, "transition_levels": [{"charges": "0/-1", "above_valence_band_eV": null, "below_conduction_band_eV": null}, {"charges": "-1/-2", "above_valence_band_eV": 0.93, "below_conduction_band_eV": 1.12}], "formation_energy_with_fermi_level_at_valence_band_top_eV": {"0": null, "-1": 2.97, "-2": 3.89}, "formation_energy_with_fermi_level_in_mid_gap_eV": 1.84, "growth_for_these_energies": {"favours_the_defect": "most", "chemical_potentials_from_elements_at_0_K_eV": {"Mg": -1.28}, "in_equilibrium_with": ["solid MgAs₄ from the Materials Project"]}, "opposite_growth": {"chemical_potentials_from_elements_at_0_K_eV": {"Mg": 0.0}, "in_equilibrium_with": ["elemental Mg"], "adds_to_formation_energy_eV": 1.28}, "unpaired_electrons": {"-1": 1, "-2": 0}, "capture_of_a_carrier": {"charge_before": -1, "captures": "electron", "zero_phonon_line_eV": 1.12, "relaxation_energy_eV": 0.29, "mean_phonon_energy_meV": 33, "huang_rhys_factor": 8.8, "classical_barrier_to_nonradiative_capture_eV": 0.61, "emission_peak_if_radiative_eV": 0.84, "emission_width_at_300_K_eV": 0.31}}, "structure": {"cell": {"a": 12.362}, "sites": [["Mg", "48e", 0.105, 0.1357, 0.6295], ["As", "8a", 0, 0, 0], ["As", "24d", 0.2722, 0, 0.25]], "relaxed_in": "r²SCAN", "starting_structure": "a calculated one from the Materials Project"}, "ground_state": {"method": "r²SCAN", "program": "our DFT code", "energy_above_hull_meV_per_atom": 0, "magnetic_order": "none"}, "notes_on_the_results": {"notes": ["Charges from +4 to −2 were calculated, in a supercell of 80 atoms whose images lie 12.4 Å apart. There, at one mean-value k-point, away from Γ, VASP relaxed 35 defect structures with PBEsol, and then, with r²SCAN, the best at each charge that the defect held. A relaxation stops, often at its first step in the second functional, once it is predicted to gain under 4 meV more in the first or 8 meV in the second, and that gain is counted. One that runs out of steps may have up to 50 meV left. The size correction (after Kumagai and Oba) uses a static permittivity of 11.7.", "The level (0/−1) isn't given: a further hole may well be held like the one before it, but this method can't show how deeply. At the level (−1/−2) the hole is localised on a single As (one with 5 Mg neighbours), though it is at the point of spreading. Its energy is taken from the orbital that it empties, in the distorted cell with that orbital filled, since r²SCAN would spread it out, and moves with the valence-band top from r²SCAN to HSE06.", "At a charge of −2, its 4 nearest As (at first 2.61 to 2.71 Å away) move about 0.05 Å outwards. At a charge of +2, one As atom nearby moves 2.5 Å, into the empty site, and then has 3 As at 2.59 to 2.68 Å. At a charge of −1 the defect has the localised hole. 55% of its orbital is on one As, with 13% in all on two more As, up to 4.7 Å away. The first As's 5 bonds to Mg, of 2.55 to 2.62 Å, lengthen by between 0.05 and 0.12 Å.", "At a charge of 0 it or the atoms near it can rearrange, but the best such structure that was found misses being stable by 0.26 eV where it comes nearest: one As atom nearby moves 1.1 Å towards the site, and then has 1 As at 2.66 Å and 4 Mg at 2.68 to 2.79 Å, while one other As atom moves 0.8 Å towards the site.", "At a charge of −1 the defect can capture an electron from the conduction-band bottom, which frees 1.12 eV. The atoms then move, by 2.0 amu^½ Å in mass-weighted distance, and give 0.29 eV to phonons, so the emission peaks at 0.84 eV. Of that relaxation, 0.07 eV is the correction for the cell's size, mostly for the ions' polarisation beyond it. The motion and its forces are only those within the cell. By the forces that set off that motion, the phonons' mean energy is 33 meV, and so the Huang–Rhys factor is 8.8. That makes the band 0.23 eV wide at half its height in the cold, and 0.31 eV at 300 K. The two states' parabolas cross 0.61 eV up, which is the classical barrier to capture without light. Any error in HSE06's gap passes into these energies. Stiff modes rule the phonons' mean energy, so the Huang–Rhys factor is a lower bound. In our tests in GaN, this method's emission peaks were 0.15 to 0.9 eV too low.", "These further numbers aren't settled. States at a charge of +4 and +3 aren't counted, since this method can't put a further, loosely held hole on the same footing as the trapped first one. If they are counted, then by r²SCAN's own states, at +4, +3, +2, +1, 0, −1 and −2, without the trapped one, (+4/+3) lies 0.17 eV above the valence-band top, the metastable (0/−1) lies 0.36 eV above the valence-band top, (+3/+2) lies 0.36 eV above the valence-band top and (+2/−1) lies 0.37 eV above the valence-band top. A carrier in a wide orbital is counted from its band edge there, and moves with it from r²SCAN to HSE06. The energy of so spread a hole depends on the cell. At its one k-point, the perfect crystal's highest filled level lies 0.06 eV below the valence-band top.", "Whether a charge more positive than 0 is stable isn't known, since that turns on an energy that this method can't give.", "These numbers aren't settled, and are only for information. The charges that came out stable are +2, −1 and −2. With the Fermi level at the valence-band top, the formation energy came out at 2.24 eV at a charge of +2 and 2.84 eV or less at 0. A bound isn't a run's energy, but that of the next charge with a weakly bound carrier added. Counted from the valence-band top, the runs put the level (+2/−1) at 0.24 eV.", "With the Fermi level less than 0.10 eV below the conduction-band bottom its energy is below zero, so it would form until it had pushed the Fermi level back.", "At a charge of +2 it has in effect become As on Mg's site beside a vacancy of As. No barrier to that change was calculated, so a plain vacancy may persist, with other levels. Only the nearest neighbours are listed, so longer bonds may be left out."]}, "run_times": {"this_property": ["Our DFT code, r²SCAN single point (40 atoms, 3×3×3 k-mesh): 24 s on 4 vCPUs (Intel Xeon).", "Our DFT code, HSE06 single point (40 atoms, 2×2×2 k-mesh): 64 s on 32 vCPUs (Intel Xeon).", "Our DFT code, r²SCAN single point with band energies (40 atoms, 3×3×3 k-mesh, bands at 4 k-points): 10 s on 16 vCPUs (Intel Xeon).", "Our DFT code, r²SCAN DFPT Γ-point phonons, permittivity and Born charges with their ground state (40 atoms, 3×3×3 k-mesh, further k-points of its own for the field's response): 2.6 min on 16 vCPUs (AMD EPYC).", "pydefect, finite-size charge corrections, 39 runs: 2 to 8 s each on 4 vCPUs, summing to 1.8 min.", "Its runs, timed or not, include those on the perfect crystal, and any on an element, but not those behind its hull of competing phases."]}}